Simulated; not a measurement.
{"formula": "Zr9Se2", "space_group": "I4_1/amd", "property": "relaxed structure and formation energy", "method": {"name": "r²SCAN", "program": "dft", "known_error": "On alloys and other crystals with few anions or none in our tests, it missed measured formation enthalpies by 0.05 eV per atom and volumes by 1.5% on average. Its competing phases and elements may have used any of our builds. Put on one zero, their energies agreed within 0.13 meV per atom in nine of ten, but about one magnetic run in fifty ended in another state."}, "notes": ["A learned potential took the relaxation's first steps, and DFT finished it. No distortion of lower symmetry was looked for, except any that an order of spins or orbitals brings, so the crystal may be unstable against one.", "The hull is built from a list of measured and predicted phases of these elements, in the same method. Most of those were relaxed by a learned potential and then loosely by DFT, which in a few left the potential's cell as it was.", "In our tests the cohesive energies of 22 transition metals missed by 0.4 eV per atom on average, and a compound carries its elements' errors in proportion.", "The states at the Fermi level are averaged over about 0.1 eV.", "A label such as Zr1 counts that element's sites, in the structure's order.", "The formation energy is relative to ω-Zr (lower in r²SCAN than its usual form) and trigonal Se."], "structure": {"origin_choice": 2, "cell": {"a": 9.983, "c": 19.574}, "sites": [["Zr", "8e", 0, 0.25, 0.0085], ["Zr", "16f", 0.171, 0, 0], ["Zr", "16h", 0, 0.0327, 0.8553], ["Zr", "16h", 0, 0.0833, 0.5677], ["Zr", "16h", 0, 0.1035, 0.2986], ["Se", "16g", 0.2739, 0.5239, 0.875]], "relaxed_in": "r²SCAN", "before_relaxation": {"source": "a guess, made by putting other elements into another crystal's structure, and relaxing or resizing it with learned potentials", "space_group": "I4_1/amd", "origin_choice": 2, "cell": {"a": 9.943, "c": 19.743}, "sites": [["Zr", "8e", 0, 0.25, 0.0086], ["Zr", "16f", 0.1741, 0, 0], ["Zr", "16h", 0, 0.0296, 0.856], ["Zr", "16h", 0, 0.084, 0.566], ["Zr", "16h", 0, 0.1011, 0.2973], ["Se", "16g", 0.2753, 0.5253, 0.875]]}}, "values": {"formation_energy_eV_per_atom": -0.551, "energy_above_hull_meV_per_atom": 26, "cohesive_energy_eV_per_atom": 5.67, "band_gap_eV": 0.0, "states_at_fermi_level_per_eV_per_atom": 1.0, "unenhanced_sommerfeld_coefficient_mJ_per_K2_per_mol_of_atoms": 2.35, "density_g_per_cm3": 6.67, "volume_Å3_per_atom": 22.17, "magnetic_order": "none", "dimensions_of_bonding": 3, "is_polar": false, "nearest_neighbours_Å": {"Zr–Se": 2.66, "Zr–Zr": 2.92}, "neighbours": {"Zr1": "14 Zr (6 at 3.03 to 3.11 and 8 at 3.62 to 3.88 Å)", "Zr2": "2 Se at 2.66 Å (135° apart) and 11 Zr at 3.03 to 3.64 Å", "Zr3": "2 Se at 2.82 Å (152° apart) and 12 Zr at 3.11 to 3.88 Å", "Zr4": "2 Se at 2.74 Å (111° apart) and 12 Zr at 3.13 to 3.79 Å", "Zr5": "2 Se at 2.82 Å and 12 Zr at 2.92 to 3.65 Å", "Se": "8 Zr (2 at 2.66, 2 at 2.74 and 4 at 2.82 Å)"}, "lowest_mixture_of_other_formulas": [{"formula": "Zr2Se", "space_group": "Pnnm", "share_of_atoms": 0.545, "formation_energy_eV_per_atom": -1.058, "structure_is_from": "the Materials Project"}, {"formula": "Zr", "share_of_atoms": 0.455}], "energy_above_that_mixture_meV_per_atom": 26}, "notes_on_the_results": {"notes": ["Another structure of this formula, one built by analogy in space group Pbam, lies 9 meV per atom above the crystal.", "The relaxed crystal is itself among the listed phases, one built by analogy with a form of Zr₉S₂.", "No lower state came from starting with parallel or opposed spins. The first, coarse run had moments, which died in the relaxation."]}, "run_times": {"relaxation_and_ground_state": ["The learned potential PET-MAD, first guess at the structure, which DFT may not use (44 atoms): 12 s on 4 vCPUs (AMD EPYC).", "r²SCAN single point, 21 runs: from 9 s (44 atoms, 32 k-points, light settings) to 73 s (44 atoms, 32 k-points, spin-polarised, light settings) on 16 vCPUs, summing to 12 min.", "r²SCAN relaxation, 2 runs (44 atoms, 75 k-points, spin-polarised): 81 s (6 steps) and 2.3 min (8 steps) on 16 vCPUs (AMD EPYC).", "r²SCAN single point with band energies (44 atoms, 75 k-points, bands at 49 k-points): 48 s on 16 vCPUs (AMD EPYC).", "Together these used 4.3 vCPU-hours."]}}